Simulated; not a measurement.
{"formula": "LuN", "space_group": "Fm-3m", "property": "refractive index and optical absorption", "method": {"name": "r²SCAN by independent particles, moved to HSE06's gap, without excitons, local fields, phonons or spin–orbit coupling", "program": "dft", "known_error": "In our tests on 54 crystals with direct gaps over 1.2 eV, it missed the refractive index measured below the gap by 3% on average, while Abbe numbers were about a quarter too high, and absorption near the edge was often only half the measured."}, "caution": "Some of these results are doubtful; see the notes after them.", "structure": {"cell": {"a": 4.737}, "sites": [["Lu", "4a", 0, 0, 0], ["N", "4b", 0.5, 0.5, 0.5]], "relaxed_in": "r²SCAN", "starting_structure": "a measured one from the Crystallography Open Database"}, "values": {"refractive_index_at_long_wavelengths": 3.02, "electronic_permittivity": 9.09, "refractive_index_at_589_nm": 3.26, "abbe_number": null, "onset_of_direct_absorption_at_1_per_μm_eV": 1.58, "onset_above_band_gap_eV": 0.73, "onset_of_direct_absorption_at_10_per_μm_eV": 1.68, "direct_absorption_at_589_nm_per_μm": 20, "efficiency_of_an_ideal_solar_cell_0.5_μm_thick_by_direct_absorption_percent": 13.1}, "ground_state": {"method": "r²SCAN", "program": "dft", "energy_above_hull_meV_per_atom": 0, "magnetic_order": "none"}, "notes_on_the_results": {"notes": ["Every transition is moved up by 0.69 eV, which makes the least direct gap 1.58 eV, as in HSE06. The band gap in HSE06 is 0.85 eV, and without phonons nothing is absorbed between the two.", "The transition across r²SCAN's least direct gap, at X, is allowed: its Kane energy 2|p|²/m is 4.39 eV, as a mean over polarisations. That is summed over the 2 transitions within about 0.03 eV of the lowest.", "Up to 9 eV, the mean ε₂, smoothed, has a peak of 6.1 at 2.1 eV.", "Light of 589 nm lies above the direct gap, so the index there is the real part of a complex one, which we haven't tested and which can change fast with the wavelength. The index doesn't rise from 656 nm to 486, where it is 3.48 and 2.97, so it has no Abbe number.", "Sunlight (AM1.5G) offers 52.4 mA/cm² above the band gap of 0.85 eV, of which a film 500 nm thick on a mirror, with no reflection at its front, absorbs 26.2 by direct transitions. With only the radiative loss of a perfect absorber with that gap, a film's efficiency would be 13.1%. With so indirect a gap a real film also absorbs with a phonon's help, as silicon does, and could be far more efficient.", "The onsets share the error of HSE06's gap. In our tests on 27 semiconductors to which it gave under 1 eV, HSE06 missed the measured gap by 0.2 eV on average.", "The remaining notes are on the crystal's structure and ground state.", "In r²SCAN, a gap as narrow as this crystal's is often half the real one, or less."]}, "run_times": {"this_property": ["HSE06 single point (2 atoms, 8×8×8 k-mesh): 4 s on 16 vCPUs (Intel Xeon).", "r²SCAN single point with independent-particle optics, 2 runs (2 atoms, 11×11×11 k-mesh): 3 s (1 k-point for the optics, 9 empty bands) and 7 s (12 empty bands) on 4 vCPUs (Intel Xeon).", "Together these used 1.7 vCPU-minutes."]}}